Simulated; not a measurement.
{"formula": "Cs2CdH2Br6", "space_group": "C2/m", "property": "orbital make-up of the electronic states", "method": {"name": "r²SCAN+rVV10, with Löwdin's projections of the states", "program": "our DFT code", "known_error": "In our tests on 61 crystals, our DFT code and VASP agreed within 0.05 eV on a centre and 1 point on a share nine times in ten, but another choice of orbitals often changes a share by 10 to 60% of itself, and typically moves a centre by 0.1 eV, or by 0.3 for an early metal's d and 0.7 for a metal's p."}, "notes": ["Our DFT code projects the states on free atoms' orbitals, made orthogonal by Löwdin's method, and our own script averages over energy, so counts and shares are approximate.", "A shell's centre is the mean energy of the middle 80% of its filled states, over all its element's atoms, and its marks are the means around their 10% and 90% points. Its count includes its share of the bonds, so a formally empty shell has one too.", "In our tests against measurement (in arXiv:1505.05245 and arXiv:2007.11150), r²SCAN put the d states of Zn and Cd 1.6 to 3.2 eV too high.", "Energies are from the valence-band top, and states are counted down to −12 eV, or −17 for Cs 5p, Cd 4d and Br 4p. A shell may have gaps between its marks, so its centre is a mean and needn't be a level. Weight in a distant band can pull a mark far out, and the centre too.", "The shares of the highest filled and the lowest empty state are means over any states that are degenerate with them. Those within 0.3 eV can differ, since a flatter band nearby can outweigh that state.", "The empty d shell of Cs isn't projected on, so the other atoms' shares take in part of that weight.", "These states are calculated without spin–orbit coupling, which would split Br 4p and Cs 5p.", "The remaining notes are on the crystal's structure and ground state.", "The gap of a halide in r²SCAN+rVV10 is typically 25 to 35% too narrow, by our tests."], "caution": "Some of these results are doubtful; see the notes after them.", "values": {"filled_shells": {"Cs 5p": {"electrons_per_atom": 6.0, "centre_eV": -6.97, "lower_mark_eV": -7.1, "upper_mark_eV": -6.9}, "Cd 4d": {"electrons_per_atom": 10.0, "centre_eV": -7.29, "lower_mark_eV": -7.4, "upper_mark_eV": -7.0}, "H 1s": {"electrons_per_atom": 0.5, "centre_eV": -5.84, "lower_mark_eV": -6.2, "upper_mark_eV": -5.2}, "Br 4p": {"electrons_per_atom": 5.6, "centre_eV": -1.59, "lower_mark_eV": -4.4, "upper_mark_eV": -0.5}}, "shares_within_0.3_eV_of_the_valence_band_top_percent": {"Br 4p": 95, "Cd 4d": 4, "the rest": 1}, "shares_within_0.3_eV_of_the_conduction_band_bottom_percent": {"Br 4p": 22, "H 1s": 15, "the rest": 63}, "shares_of_the_highest_filled_state_percent": {"Br 4p": 96, "Cd 4d": 4}, "shares_of_the_lowest_empty_state_percent": {"Br 4p": 19, "H 1s": 14, "the rest": 67}}, "structure": {"cell": {"a": 12.586, "b": 7.837, "c": 8.865, "beta": 130.21}, "sites": [["Cs", "4i", 0.2402, 0, 0.7291], ["Cd", "2a", 0, 0, 0], ["H", "4i", 0.3721, 0, 0.2463], ["Br", "4i", 0.3032, 0, 0.3283], ["Br", "8j", 0.0147, 0.24, 0.7957]], "relaxed_in": "r²SCAN+rVV10", "starting_structure": "a calculated one from the Alexandria database"}, "ground_state": {"method": "r²SCAN+rVV10", "program": "our DFT code", "energy_above_hull_meV_per_atom": 54, "magnetic_order": "none"}, "repeats": [{"of": "the analysis of the shells", "report": ["Our own script projected VASP's r²SCAN+rVV10 states of our DFT code's structure on free atoms' orbitals, made orthogonal by Löwdin's method, so counts and shares are approximate.", "Filled states per atom, of the shells that this analysis covers, with their centre, and in brackets their mean energies around the 10% and the 90% mark: Cs 5p, 6.0 electrons at −6.96 eV (−7.09 to −6.85); Cd 4d, 10.0 electrons at −7.23 eV (−7.39 to −6.93); H 1s, 0.5 electrons at −5.84 eV (−6.21 to −5.13); Br 4p, 5.6 electrons at −1.59 eV (−4.46 to −0.51).", "Energies are from the valence-band top, and states are counted down to −12 eV, or −17 for Cs 5p, Cd 4d and Br 4p. A shell may have gaps between its marks, and a little weight in a distant band can pull either one far out.", "The highest energy at which Cs 5p holds most of the states is −6.80 eV, and the next band begins 0.75 eV above that."]}, {"of": "the analysis of the band edges", "report": ["Our own script projected VASP's r²SCAN+rVV10 states of our DFT code's structure on free atoms' orbitals, made orthogonal by Löwdin's method, so counts and shares are approximate.", "States within 0.3 eV of the valence-band top: 95% Br 4p and 4% Cd 4d. The highest filled state itself is 95% Br 4p and 4% Cd 4d.", "States within 0.3 eV of the conduction-band bottom: 22% Br 4p, 15% H 1s and 63% in other orbitals. The lowest empty state itself is 19% Br 4p, 15% H 1s and 67% in other orbitals.", "The analysis covers only Cd 4d, H 1s and Br 4p, so any other shell, such as the s of Cs and Cd, counts among the other orbitals, however large its part."]}], "notes_on_the_results": {"notes": ["The highest energy at which Cs 5p holds most of the states is −6.82 eV, and the next band begins 0.75 eV above that.", "The rest of the states lies in shells that aren't named, such as most elements' outer s, or in no orbital, as between the atoms. At the conduction-band bottom it is so large that the named shells are a poor description. Most metals' empty p shells aren't projected on, so their neighbours' counts and shares take in part of that weight."]}, "run_times": {"this_property": ["Our DFT code, r²SCAN+rVV10 single point with density of states (11 atoms, 5×5×5 k-mesh, 10×10×10 k-mesh for the density of states): 38 s on 16 vCPUs (Intel Xeon)."]}}